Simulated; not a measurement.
{"formula": "Na2(OH)I", "space_group": "P2_1/m", "property": "orbital make-up of the electronic states", "method": {"name": "r²SCAN, with Löwdin's projections of the states", "program": "our DFT code", "known_error": "In our tests on 61 crystals, our DFT code and VASP agreed within 0.05 eV on a centre and 1 point on a share nine times in ten, but another choice of orbitals often changes a share by 10 to 60% of itself, and typically moves a centre by 0.1 eV, or by 0.3 for an early metal's d and 0.7 for a metal's p."}, "notes": ["Our DFT code projects the states on free atoms' orbitals, made orthogonal by Löwdin's method, and our own script averages over energy, so counts and shares are approximate.", "A shell's centre is the mean energy of the middle 80% of its filled states, over all its element's atoms, and its marks are the means around their 10% and 90% points. Its count includes its share of the bonds, so a formally empty shell has one too.", "What a shell has below the lowest energy that is counted, as in the 2s bands of N, O and F, is left out, so its count can be short.", "Energies are from the valence-band top, and states are counted down to −12 eV. A shell may have gaps between its marks, so its centre is a mean and needn't be a level. Weight in a distant band can pull a mark far out, and the centre too.", "The shares of the highest filled and the lowest empty state are means over any states that are degenerate with them. Those within 0.3 eV can differ, since a flatter band nearby can outweigh that state.", "These states are calculated without spin–orbit coupling, which would split I 5p.", "The remaining notes are on the crystal's structure and ground state.", "The gap in r²SCAN is typically 20 to 30% too narrow, by our tests."], "caution": "Some of these results are doubtful; see the notes after them.", "structure": {"cell": {"a": 6.59, "b": 3.919, "c": 7.857, "beta": 108.14}, "sites": [["Na", "2e", 0.1811, 0.25, 0.4743], ["Na", "2e", 0.1862, 0.25, 0.8593], ["O", "2e", 0.8305, 0.25, 0.3333], ["H", "2e", 0.6765, 0.25, 0.2958], ["I", "2e", 0.6796, 0.25, 0.7975]], "relaxed_in": "r²SCAN", "starting_structure": "a calculated one, made by putting other elements into a structure from the Materials Project or the Crystallography Open Database and relaxing it with the learned potential PET-OMat"}, "values": {"filled_shells": {"O 2p": {"electrons_per_atom": 5.2, "centre_eV": -2.44, "lower_mark_eV": -5.3, "upper_mark_eV": -1.1}, "H 1s": {"electrons_per_atom": 0.3, "centre_eV": -5.3, "lower_mark_eV": -5.4, "upper_mark_eV": -5.2}, "I 5p": {"electrons_per_atom": 5.7, "centre_eV": -1.72, "lower_mark_eV": -2.6, "upper_mark_eV": -0.7}}, "shares_within_0.3_eV_of_the_valence_band_top_percent": {"I 5p": 97, "O 2p": 2, "the rest": 1}, "shares_within_0.3_eV_of_the_conduction_band_bottom_percent": {"H 1s": 3, "I 5p": 2, "O 2p": 1, "the rest": 94}, "shares_of_the_highest_filled_state_percent": {"I 5p": 98, "O 2p": 2}, "shares_of_the_lowest_empty_state_percent": {"H 1s": 3, "the rest": 97}}, "ground_state": {"method": "r²SCAN", "program": "our DFT code", "energy_above_hull_meV_per_atom": 11, "magnetic_order": "none"}, "notes_on_the_results": {"notes": ["The rest of the states lies in shells that aren't named, such as most elements' outer s, or in no orbital, as between the atoms. At the conduction-band bottom it is so large that the named shells are a poor description. Most metals' empty p shells aren't projected on, so their neighbours' counts and shares take in part of that weight."]}, "run_times": {"this_property": ["Our DFT code, r²SCAN single point with density of states (10 atoms, 112 k-points, 1,008-point k-mesh for the density of states): 21 s on 16 vCPUs (Intel Xeon)."]}}